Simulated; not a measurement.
{"formula": "K2CePd3S6", "space_group": "Fmmm", "property": "spin–orbit splittings at the band edges", "method": {"name": "r²SCAN with spin–orbit coupling", "program": "dft", "known_error": "In our tests on 11 semiconductors with no atom heavier than tellurium, r²SCAN's split-off energies were typically 5% under the measured ones (in Carrier and Wei, arXiv:cond-mat/0403409), while its gaps are usually too narrow, and its spin splittings have had only one test against measurement (Sakano et al., arXiv:1205.3005)."}, "notes": ["The bands, and so the gap, were made self-consistent with spin–orbit coupling, with no atom moved.", "The crystal has an inversion, which with time reversal keeps every level twofold, so no band's spins are split.", "Coordinates of k are in the reciprocal axes of the conventional cell.", "The remaining notes are on the crystal's structure and ground state.", "r²SCAN leaves the 4f electron of trivalent Ce at the Fermi level, which can make an insulator a metal. A partly filled 4f shell has several states in r²SCAN, and a calculation can end in one that is up to 0.1 eV per atom above the lowest."], "caution": "The crystal's structure or ground state is in some doubt; see the notes after the results.", "structure": {"cell": {"a": 9.762, "b": 13.811, "c": 16.813}, "sites": [["K", "8f", 0.25, 0.25, 0.25], ["K", "8h", 0, 0.2059, 0], ["Ce", "8i", 0, 0, 0.3298], ["Pd", "8g", 0.3258, 0, 0], ["Pd", "16n", 0.1606, 0, 0.1552], ["S", "16m", 0, 0.1171, 0.1954], ["S", "32p", 0.1924, 0.1171, 0.3999]], "relaxed_in": "r²SCAN+rVV10", "starting_structure": "a guess, made by putting other elements into another crystal's structure, and relaxing or resizing it with learned potentials"}, "values": {"r²SCAN_gap_without_the_coupling_eV": 0.91, "r²SCAN_gap_with_the_coupling_eV": 0.83, "valence_top_at": "near k = (0.67, 0, 0)", "conduction_bottom_at": "Γ", "valence_spin_splitting_meV": 0, "valence_spin_splitting_coefficient_α_eV_Å": 0, "conduction_spin_splitting_meV": 0, "conduction_spin_splitting_coefficient_α_eV_Å": 0}, "ground_state": {"method": "r²SCAN+rVV10", "program": "dft", "energy_above_hull_meV_per_atom": 0, "magnetic_order": "none"}, "notes_on_the_results": {"notes": ["Without the coupling, neither edge is a threefold level that lies clear of the other bands, so no split-off energy is given.", "The remaining notes are on the crystal's structure and ground state.", "At its size, the gap in r²SCAN+rVV10 is typically 20 to 40% too narrow, by our tests, and can be under half the real one.", "Its Ce comes out tetravalent, with no moment, which is doubtful in a compound without N, O, F or Cl: in our tests Ce was trivalent in all 30 such compounds that had a gap and a measured structure, though most of their formulas ask for that. So the real crystal, if it exists, may have moments on Ce, and then a narrower gap or none, whatever the method's usual error."]}, "run_times": {"this_property": ["r²SCAN single point (24 atoms, 3×3×3 k-mesh): 39 s on 4 vCPUs (Intel Xeon).", "r²SCAN single point (24 atoms, 72 k-points): 18 s on 16 vCPUs (Intel Xeon).", "r²SCAN single point with band energies, 2 runs (24 atoms, 45 k-points): 14 s (bands at 53 k-points) and 31 s (bands at 45 k-points) on 16 vCPUs.", "r²SCAN+SOC single point with band energies (24 atoms, 32 k-points, with a search for the band edges over many further k-points): 58 s on 16 vCPUs (Intel Xeon).", "Together these used 35 vCPU-minutes."]}}